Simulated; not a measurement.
{"formula": "Sr4MnRuO8", "space_group": "Cmmm", "property": "electronic permittivity and Born charges", "method": {"name": "HSE06 perturbation theory, with the ions held, on the structure from r²SCAN+U (U = 1.7 eV on Mn), in its magnetic order", "program": "dft", "known_error": "In our tests of HSE06 on 15 magnetic insulators, beside four in which it gave no value or didn't finish, the electronic permittivity was typically 6% from the measured one, and no crystal's mean error was much over 10%, except in two compounds of Eu, whose values were 20 and 51% too high, but no tested crystal had a moment on a 4d or 5d metal."}, "notes": ["The indices and the reflectance, at normal incidence, hold well below the gap and above the vibrations, and the polarisability is by Clausius and Mossotti's relation. A single permittivity is a mean over directions, and the single index and the reflectance follow from the mean electronic permittivity. The principal indices are listed lowest first, and the birefringence is their spread.", "Tensors have x along a and y in the plane of a and b, and a Born tensor is that of the atom at its site's listed position, with a row for each direction of the field. An element's sites are numbered in the structure's order.", "The structure's stability wasn't tested in HSE06.", "The remaining notes are on the crystal's structure and ground state.", "r²SCAN+U can choose the wrong magnetic order, or give one to a crystal that really has none."], "caution": "Some of these results are doubtful; see the notes after them.", "structure": {"cell": {"a": 5.573, "b": 12.382, "c": 5.572}, "sites": [["Sr", "4i", 0, 0.3553, 0], ["Sr", "4j", 0, 0.1423, 0.5], ["Mn", "2a", 0, 0, 0], ["Ru", "2c", 0.5, 0, 0.5], ["O", "4i", 0, 0.1567, 0], ["O", "4j", 0, 0.3391, 0.5], ["O", "8o", 0.2559, 0, 0.256]], "relaxed_in": "r²SCAN+U (U = 1.7 eV on Mn)", "starting_structure": "a calculated one from the Materials Project"}, "values": {"electronic_permittivity": 4.68, "refractive_index": 2.16, "principal_refractive_indices": [2.131, 2.178, 2.182], "birefringence": 0.052, "reflectance_below_the_gap": 0.135, "electronic_polarisability_Å3_per_formula_unit": 25.3, "electronic_permittivity_tensor": [[4.75, 0, 0], [0, 4.54, 0], [0, 0, 4.76]], "born_charges_e": [{"site": "Sr1", "mean": 2.5, "tensor": [[2.09, 0, 0], [0, 2.72, 0], [0, 0, 2.69]]}, {"site": "Sr2", "mean": 2.54, "tensor": [[2.71, 0, 0], [0, 2.81, 0], [0, 0, 2.1]]}, {"site": "Mn", "mean": 4.11, "tensor": [[4.37, 0, 0], [0, 3.56, 0], [0, 0, 4.39]]}, {"site": "Ru", "mean": 6.22, "tensor": [[6.72, 0, 0], [0, 5.26, 0], [0, 0, 6.69]]}, {"site": "O1", "mean": -2.51, "tensor": [[-2.04, 0, 0], [0, -3.46, 0], [0, 0, -2.03]]}, {"site": "O2", "mean": -2.42, "tensor": [[-1.66, 0, 0], [0, -3.93, 0], [0, 0, -1.67]]}, {"site": "O3", "mean": -2.64, "tensor": [[-3.32, 0, -1.39], [0, -1.27, 0], [-1.39, 0, -3.31]]}]}, "ground_state": {"method": "r²SCAN+U", "program": "dft", "energy_above_hull_meV_per_atom": 0, "magnetic_order": "antiferromagnetic", "kind_of_order_is_decided_in_this_method": false}, "notes_on_the_results": {"notes": ["Where the gap without exact exchange is narrow or closed, as it is here, HSE06's electronic permittivity can be far off.", "The remaining notes are on the crystal's structure and ground state.", "The magnetic order is undecided, since the lowest states are too close to rank with confidence.", "The gap depends on the order: in r²SCAN+U and on the same k-points, another state, with a net moment of 1.0 μB per formula unit, has a gap that is 0.10 eV narrower.", "The crystal has moments on Ru, which has no U, and in our tests on such compounds the gap in r²SCAN+U was typically a third of HSE06's.", "The ground state leaves out spin–orbit coupling, which is strong on Ru, and can change or remove the moments, and with them the order and any gap."]}, "run_times": {"this_property": ["HSE06 single point (28 atoms, 24 k-points, spin-polarised): 9.8 min on 16 vCPUs (Intel Xeon).", "HSE06 DFPT permittivity and Born charges with their ground state (28 atoms, 24 k-points, spin-polarised): 51 min on 32 vCPUs (Intel Xeon).", "Together these used 30 vCPU-hours."]}}